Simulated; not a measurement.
{"material": "amorphous SiO₂/largely crystalline HfO₂ with an oxide layer of 50% Dy and 50% Ti", "family": "dipole layers between amorphous silica and largely crystalline hafnia", "design": {"dopant": "Dy", "codopant": "Ti", "share": 50}, "added_cations_1e14_per_cm2": {"Dy": 3.63, "Ti": 3.63}, "method": "Learned potentials made this structure. NEP89 quenched the two films, and PET-MAD relaxed them, and then, with every mass set to 25 u, melted the middle of the stack at 5000 K, held it at 3200 K for 4.5 ps, cooled it to 1400 K in 9 ps and then to 100 K, and relaxed it. r²SCAN in our DFT code at 500 eV (PAW, Γ point, dipole correction) then relaxed it for up to 12 steps, towards 0.12 eV/Å. Atoms tagged 0 stayed where the potentials put them, and those tagged 2 moved as one body. The undoped stacks' and crystalline oxides' values were calculated beforehand in our DFT code, with the same PAW files. A threshold shift is the vacuum step of a blank, which is the same stack with a layer of HfO₂, less this stack's. The learned potential is poor for open 4f shells, so it melted Y in place of Dy, and only the DFT relaxation tells the two apart. There Dy is trivalent, with its 4f electrons held in the core, so their levels are left out of the gap.", "check_against_measurements": "This method missed its check: for six elements, differences between mean shifts were 0.32 V off, where 0.25 was allowed and predicting no change gives 0.44. That supports a large change's direction, and not its size. The other quantities are unchecked. Measured with Dy alone, in other stacks: about −0.25 V from a 1 nm cap, of which an unknown share reached the interface (Van Elshocht et al., Journal of Vacuum Science and Technology B 27, 209, 2009). Measured with Ti alone, in other stacks: about +0.25 V for 1 nm of its oxide (Maeng et al., Applied Physics Letters 96, 082905, 2010).", "limits": "There is no silicon channel, gate metal or fixed charge, and the layer was put at the interface by hand. The potentials have no explicit long-range electrostatics. PET-MAD's energies favour large dipoles more than r²SCAN's do, so it probably exaggerates differences between layers. The slab's free faces can set its gap. The melt's height is fixed by an assumed volume for each oxide, which the added thickness mostly repeats.", "note": "This is one small glass. Its step scatters from glass to glass by 0.6 to 1.2 V, depending on the layer, so only the mean of many is a prediction. A state's shares are as our DFT code divides it among the atoms, and another division would give other shares.", "caution": "Some of these results are doubtful; see the notes after them.", "zero_of_the_shifts": "The blank only adds HfO₂ to HfO₂, which should shift nothing, yet its vacuum step lies 0.26 ± 0.05 V from that of the stack with no layer, for an unknown cause. So the zero of these shifts is unsure by about that much, and those from the blank were mostly more negative than the measured ones. This layer's mean shift is negative from the blank and positive from the stack with no layer, so the calculation doesn't show which way it moves a threshold.", "threshold_shift_of_all_cells_V": {"mean": -0.219, "standard_error": 0.068, "cells": 127, "mean_from_the_stack_with_no_layer": 0.053}, "r2SCAN": {"vacuum_step_hafnia_less_silica_eV": -0.538, "slab_gap_eV": 2.78, "highest_filled_state_shares": {"O": 0.95, "Si": 0.0, "Hf": 0.05, "Ti": 0.0, "Dy": 0.0}, "lowest_empty_state_shares": {"O": 0.2, "Si": 0.01, "Hf": 0.02, "Ti": 0.77, "Dy": 0.0}, "threshold_shift_V": -0.43, "largest_force_left_eV_per_angstrom": 0.099, "dopants": {"Dy": {"effective_coordination_number": 5.39, "oxygen_bond_angstrom": 2.265, "share_of_its_oxygens_on_Si": 0.47, "share_of_its_oxygens_on_Hf": 0.42}, "Ti": {"effective_coordination_number": 4.29, "oxygen_bond_angstrom": 1.875, "share_of_its_oxygens_on_Si": 0.33, "share_of_its_oxygens_on_Hf": 0.5}}, "Si_O_Si_bridges": 42, "oxygens_on_one_Si": 12, "O_O_bonds": 0}, "structure_from_the_learned_potentials": {"cell_angstrom": [10.5, 10.5, 29.0], "elements": "O O O Si O O Si O O Si Si Si O O Si Si O Si O Si O Si Si Si O O Si O Si O O O Si Si O O Si O O Si O O Si O O O O O O O O O O Si O Si Si O O Si O O O O O O O O Si O O O O Hf Hf O O O O O O O O Hf Hf O O Hf O O O Hf O O O O Hf Hf O O O O Hf O Hf O O O Hf O Hf Hf O O O O O Hf Hf Hf O O O Hf Hf O O Hf O Hf O O O Hf O Hf O O O O Hf O Hf O O O O O Ti O Ti O O O Ti Dy O Dy Dy Ti Dy O O O O O", "tags": "0110111100111100010000100000110111010111101111010000110011100111100010102121122122212112121111111122221112222122121112211221221112222211211222111111111111111111111111", "positions_angstrom": [[9.99, 1.163, 5.298], [6.706, 1.73, 10.656], [6.444, 9.966, 12.888], [6.334, 0.602, 7.088], [10.202, 8.271, 9.252], [7.608, 3.204, 15.136], [0.792, 5.592, 11.64], [0.792, 0.308, 9.723], [8.33, 4.993, 7.791], [7.31, 4.896, 9.055], [10.486, 1.681, 9.156], [5.676, 7.538, 9.663], [8.894, 1.646, 9.364], [0.713, 2.546, 10.367], [10.016, 8.405, 7.679], [2.273, 7.023, 6.908], [2.165, 5.665, 6.01], [7.252, 9.226, 11.724], [5.89, 4.426, 8.374], [10.462, 2.546, 6.087], [2.137, 4.033, 8.08], [7.879, 7.685, 5.865], [4.794, 4.024, 13.363], [8.198, 4.75, 6.174], [9.816, 9.944, 7.178], [5.176, 10.099, 6.536], [4.969, 8.501, 6.758], [7.59, 0.715, 6.07], [7.211, 3.03, 11.51], [6.854, 6.433, 9.481], [8.616, 7.689, 7.302], [3.55, 2.948, 13.301], [8.796, 3.422, 14.075], [1.158, 1.154, 11.155], [2.608, 6.528, 8.433], [8.248, 10.182, 10.83], [9.007, 10.452, 5.853], [5.941, 3.507, 12.381], [3.281, 4.772, 10.337], [7.649, 0.748, 9.761], [4.396, 8.242, 13.561], [3.49, 7.952, 6.314], [3.61, 5.957, 11.394], [0.134, 0.524, 12.207], [7.712, 4.121, 10.401], [2.364, 3.212, 16.103], [8.546, 9.016, 5.101], [0.99, 8.751, 13.165], [6.987, 0.029, 8.453], [0.841, 7.789, 6.957], [8.214, 6.169, 5.331], [1.482, 3.083, 5.727], [6.264, 8.714, 10.591], [5.266, 9.54, 13.932], [6.249, 7.796, 6.02], [5.566, 3.624, 6.975], [2.169, 5.162, 9.206], [6.831, 6.572, 13.652], [2.707, 1.057, 11.692], [2.477, 4.132, 6.495], [10.492, 2.224, 7.67], [1.031, 4.282, 12.52], [8.395, 2.82, 12.595], [1.905, 1.384, 14.161], [4.337, 0.393, 13.878], [5.664, 2.043, 7.288], [4.088, 3.887, 6.347], [4.992, 8.235, 8.347], [3.211, 1.328, 13.23], [6.736, 4.058, 5.927], [0.784, 5.356, 10.024], [9.41, 3.754, 5.744], [3.539, 0.423, 21.885], [9.101, 0.502, 19.79], [2.126, 5.679, 22.37], [9.089, 5.011, 14.04], [7.633, 9.398, 20.271], [8.747, 2.181, 23.849], [8.749, 9.177, 23.851], [7.443, 5.469, 20.154], [1.011, 0.43, 22.085], [6.262, 3.931, 22.085], [0.689, 9.18, 23.897], [6.284, 5.841, 18.598], [10.043, 0.429, 23.477], [7.799, 0.399, 18.164], [0.007, 9.881, 19.134], [2.127, 9.179, 22.37], [4.137, 6.658, 15.665], [8.748, 5.681, 23.852], [5.266, 0.024, 18.877], [8.827, 4.01, 19.704], [7.241, 3.825, 18.105], [9.81, 5.019, 17.572], [2.681, 6.713, 17.978], [10.199, 5.322, 20.146], [3.146, 5.087, 16.592], [1.453, 3.524, 14.329], [8.79, 7.424, 21.892], [3.497, 9.177, 23.843], [8.791, 0.425, 21.894], [0.689, 2.18, 23.898], [3.471, 0.521, 19.719], [7.605, 2.192, 20.242], [8.997, 6.666, 16.772], [6.263, 0.432, 22.084], [3.538, 3.927, 21.887], [1.01, 3.929, 22.082], [4.791, 7.429, 23.472], [4.803, 4.585, 17.648], [7.379, 9.18, 22.377], [2.125, 2.18, 22.369], [2.787, 9.131, 20.152], [5.937, 2.18, 23.898], [5.992, 8.96, 15.32], [1.605, 8.984, 15.806], [5.308, 7.718, 18.721], [4.79, 0.428, 23.47], [10.043, 3.929, 23.476], [3.598, 7.301, 19.736], [9.942, 2.306, 19.168], [1.012, 7.429, 22.084], [6.264, 7.431, 22.086], [3.521, 3.996, 19.78], [4.791, 3.929, 23.471], [5.937, 5.679, 23.899], [5.742, 2.143, 16.726], [6.783, 9.158, 18.593], [4.492, 7.007, 10.617], [7.377, 2.181, 22.376], [3.496, 2.178, 23.84], [3.498, 5.681, 23.842], [0.69, 5.678, 23.896], [10.043, 7.429, 23.476], [4.718, 2.385, 19.6], [0.812, 5.931, 18.705], [3.54, 7.425, 21.885], [4.792, 5.579, 19.989], [0.099, 0.414, 16.647], [8.788, 3.928, 21.894], [7.378, 5.68, 22.378], [5.937, 9.182, 23.898], [6.365, 1.861, 18.598], [1.822, 5.456, 14.993], [2.163, 6.574, 11.889], [0.066, 7.587, 17.667], [4.246, 5.416, 12.767], [2.045, 4.248, 18.308], [5.787, 7.079, 15.088], [8.4, 8.304, 12.344], [6.315, 3.74, 16.284], [2.278, 5.779, 20.301], [2.286, 2.194, 20.15], [6.824, 5.979, 16.366], [0.952, 9.573, 17.47], [1.158, 2.186, 17.785], [5.043, 4.261, 14.93], [0.382, 10.36, 14.43], [10.327, 8.849, 11.26], [8.66, 6.721, 13.474], [2.385, 7.545, 14.276], [7.788, 7.455, 18.12], [10.148, 2.696, 14.617], [10.054, 6.53, 12.039], [2.339, 0.334, 18.054], [9.166, 7.567, 14.987]]}, "structure_after_r2SCAN": {"cell_angstrom": [10.5, 10.5, 29.0], "elements": "O O O Si O O Si O O Si Si Si O O Si Si O Si O Si O Si Si Si O O Si O Si O O O Si Si O O Si O O Si O O Si O O O O O O O O O O Si O Si Si O O Si O O O O O O O O Si O O O O Hf Hf O O O O O O O O Hf Hf O O Hf O O O Hf O O O O Hf Hf O O O O Hf O Hf O O O Hf O Hf Hf O O O O O Hf Hf Hf O O O Hf Hf O O Hf O Hf O O O Hf O Hf O O O O Hf O Hf O O O O O Ti O Ti O O O Ti Dy O Dy Dy Ti Dy O O O O O", "tags": "0110111100111100010000100000110111010111101111010000110011100111100010102121122122212112121111111122221112222122121112211221221112222211211222111111111111111111111111", "positions_angstrom": [[9.99, 1.163, 5.298], [6.635, 1.772, 10.623], [6.396, 10.016, 12.883], [6.334, 0.602, 7.088], [10.198, 8.264, 9.243], [7.516, 3.21, 15.106], [0.717, 5.642, 11.584], [0.701, 0.329, 9.741], [8.33, 4.993, 7.791], [7.31, 4.896, 9.055], [10.432, 1.707, 9.156], [5.668, 7.543, 9.665], [8.836, 1.704, 9.335], [0.669, 2.585, 10.342], [10.016, 8.405, 7.679], [2.273, 7.023, 6.908], [2.165, 5.665, 6.01], [7.21, 9.279, 11.725], [5.89, 4.426, 8.374], [10.462, 2.546, 6.087], [2.137, 4.033, 8.08], [7.879, 7.685, 5.865], [4.701, 4.08, 13.307], [8.198, 4.75, 6.174], [9.816, 9.944, 7.178], [5.176, 10.099, 6.536], [4.969, 8.501, 6.758], [7.59, 0.715, 6.07], [7.139, 3.06, 11.496], [6.84, 6.434, 9.478], [8.616, 7.689, 7.302], [3.453, 3.006, 13.23], [8.704, 3.442, 14.055], [1.088, 1.204, 11.154], [2.608, 6.528, 8.433], [8.199, 10.243, 10.83], [9.007, 10.452, 5.853], [5.859, 3.58, 12.327], [3.227, 4.792, 10.343], [7.604, 0.794, 9.753], [4.297, 8.348, 13.497], [3.49, 7.952, 6.314], [3.541, 6.009, 11.366], [0.042, 0.617, 12.202], [7.707, 4.137, 10.406], [2.274, 3.279, 16.034], [8.546, 9.016, 5.101], [0.934, 8.833, 13.106], [6.987, 0.029, 8.453], [0.841, 7.789, 6.957], [8.214, 6.169, 5.331], [1.482, 3.083, 5.727], [6.251, 8.713, 10.599], [5.19, 9.611, 13.908], [6.249, 7.796, 6.02], [5.566, 3.624, 6.975], [2.134, 5.169, 9.196], [6.741, 6.66, 13.573], [2.635, 1.079, 11.673], [2.477, 4.132, 6.495], [10.492, 2.224, 7.67], [0.932, 4.331, 12.47], [8.301, 2.815, 12.589], [1.831, 1.42, 14.132], [4.298, 0.49, 13.853], [5.664, 2.043, 7.288], [4.088, 3.887, 6.347], [4.992, 8.235, 8.347], [3.138, 1.378, 13.206], [6.736, 4.058, 5.927], [0.728, 5.372, 9.972], [9.41, 3.754, 5.744], [3.392, 0.489, 21.768], [8.947, 0.557, 19.676], [1.98, 5.746, 22.253], [8.966, 5.037, 13.984], [7.47, 9.461, 20.142], [8.6, 2.247, 23.732], [8.602, 9.243, 23.734], [7.313, 5.529, 20.035], [0.864, 0.496, 21.968], [6.116, 3.997, 21.968], [0.542, 9.247, 23.78], [6.144, 5.917, 18.509], [9.896, 0.495, 23.36], [7.66, 0.462, 18.038], [-0.124, 9.949, 19.042], [1.98, 9.245, 22.253], [4.053, 6.724, 15.587], [8.601, 5.747, 23.735], [5.122, 0.093, 18.777], [8.697, 4.067, 19.602], [7.103, 3.867, 18.01], [9.657, 5.068, 17.506], [2.548, 6.787, 17.871], [10.068, 5.368, 20.067], [3.028, 5.167, 16.516], [1.37, 3.577, 14.276], [8.644, 7.49, 21.775], [3.35, 9.243, 23.726], [8.644, 0.491, 21.777], [0.542, 2.246, 23.781], [3.34, 0.586, 19.616], [7.463, 2.246, 20.13], [8.885, 6.72, 16.693], [6.116, 0.498, 21.967], [3.391, 3.993, 21.77], [0.863, 3.996, 21.965], [4.644, 7.496, 23.355], [4.686, 4.65, 17.557], [7.232, 9.247, 22.26], [1.978, 2.247, 22.252], [2.637, 9.2, 20.033], [5.79, 2.246, 23.781], [5.895, 9.018, 15.297], [1.49, 9.031, 15.742], [5.171, 7.788, 18.63], [4.643, 0.495, 23.353], [9.896, 3.995, 23.359], [3.458, 7.376, 19.625], [9.793, 2.359, 19.061], [0.865, 7.495, 21.967], [6.117, 7.497, 21.97], [3.386, 4.064, 19.674], [4.644, 3.995, 23.354], [5.79, 5.745, 23.782], [5.581, 2.191, 16.645], [6.637, 9.227, 18.457], [4.458, 7.028, 10.592], [7.23, 2.247, 22.26], [3.349, 2.244, 23.723], [3.351, 5.747, 23.724], [0.544, 5.744, 23.779], [9.896, 7.495, 23.359], [4.576, 2.456, 19.507], [0.67, 5.983, 18.63], [3.393, 7.491, 21.768], [4.649, 5.651, 19.886], [-0.008, 0.485, 16.571], [8.641, 3.994, 21.777], [7.231, 5.746, 22.262], [5.79, 9.248, 23.781], [6.218, 1.91, 18.51], [1.728, 5.525, 14.907], [2.085, 6.629, 11.825], [-0.066, 7.633, 17.576], [4.154, 5.485, 12.751], [1.905, 4.321, 18.208], [5.709, 7.127, 15.04], [8.377, 8.384, 12.34], [6.197, 3.775, 16.226], [2.139, 5.848, 20.187], [2.134, 2.259, 20.001], [6.712, 6.021, 16.279], [0.846, 9.647, 17.395], [1.035, 2.246, 17.725], [4.944, 4.314, 14.866], [0.27, 10.43, 14.38], [10.272, 8.92, 11.238], [8.578, 6.756, 13.412], [2.301, 7.624, 14.215], [7.647, 7.537, 17.998], [10.072, 2.746, 14.589], [9.981, 6.58, 11.985], [2.228, 0.4, 17.941], [9.1, 7.606, 14.907]]}, "notes_on_the_results": {"known_limit": "Where our DFT code holds a lanthanide's 4f shell in the core, it uses pslibrary's PAW files with an added f projector. That projector was set by agreement with VASP, so a repeat in VASP isn't wholly independent. "}, "run_times": ["melt and quench of 2 cells with the learned potential PET-MAD, 64 runs (166 atoms): 2,446 to 5,198 s each on 4 vCPUs (AMD EPYC, Intel Xeon).", "r²SCAN relaxation in our DFT code, 127 runs (166 atoms): 114 to 1,018 s each on 16 vCPUs (AMD EPYC, Intel Xeon).", "HSE06 single point in our DFT code, 4 runs (166 atoms): 541 to 1,932 s each on 16 vCPUs (AMD EPYC, Intel Xeon)."]}